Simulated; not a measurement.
{"formula": "In2NpCl4F2", "space_group": "C2/m", "property": "refractive index and optical absorption", "method": {"name": "r²SCAN+rVV10 by independent particles, moved to HSE06's gap, without excitons, local fields, phonons or spin–orbit coupling", "program": "dft", "known_error": "We have no test on magnets, and in our tests on 54 other crystals with direct gaps over 1.2 eV, it missed the refractive index measured below the gap by 3% on average."}, "notes": ["In a magnet one shift for all transitions is crude, and those within an ion's own shell, which colour many such crystals, are missing. With Np, spin–orbit coupling could lower the edge by anything from almost nothing to about 1.2 eV, and no value from this spectrum is corrected for that. If p, d or f levels of Np form a band edge, spin–orbit coupling mixes them, which can brighten a weak or forbidden transition, though not one that parity forbids, and can shrink the spread between polarisations. r²SCAN+rVV10 misplaces the f levels of Np, so the transitions from or to them are unreliable.", "Spin–orbit coupling, which is left out, splits a partly filled f shell, and may change the gap and this spectrum markedly.", "The onsets share the error of HSE06's gap. We have no test on such magnets, and in our tests on four magnetic dioxides of actinides HSE06 missed the measured gap by 0.3 eV on average.", "Coordinates of k are in the reciprocal axes of the conventional cell.", "The remaining notes are on the crystal's structure and ground state.", "A partly filled 5f shell has several states in r²SCAN, and a calculation can end in one that is up to 0.1 eV per atom above the lowest, with another gap and another ranking of the magnetic orders.", "The ground state's moments on neptunium are the spins alone, without the orbital moments that spin–orbit coupling brings. The real moments on neptunium, and their order, may be quite different, or they may vanish.", "r²SCAN puts the filled 5f levels of neptunium too high and the empty ones too low, so the real gap may be much wider than r²SCAN's, as it was by 1.5 to 2 eV in our tests of three dioxides.", "r²SCAN+rVV10 can choose the wrong magnetic order, or give one to a crystal that really has none."], "caution": "The crystal's structure or ground state is in some doubt; see the notes after the results.", "values": {"refractive_index_at_long_wavelengths": 2.01, "electronic_permittivity": 4.03, "refractive_index_at_589_nm": 2.1, "refractive_index_at_589_nm_by_polarisation": {"at 47° from c": 2.0, "along b": 2.12, "at 37° from a": 2.18}, "birefringence_at_long_wavelengths": 0.156, "birefringence_at_589_nm": 0.184, "abbe_number": null, "onset_of_direct_absorption_at_1_per_μm_eV": 2.78, "onset_above_band_gap_eV": 0.18, "onset_of_direct_absorption_at_10_per_μm_eV": 3.34, "direct_absorption_at_589_nm_per_μm": 0, "efficiency_of_an_ideal_solar_cell_0.5_μm_thick_by_direct_absorption_percent": 7.2}, "structure": {"cell": {"a": 11.181, "b": 7.422, "c": 5.526, "beta": 99.5}, "sites": [["In", "4i", 0.3187, 0, 0.6584], ["Np", "2a", 0, 0, 0], ["Cl", "8j", 0.1122, 0.2506, 0.7841], ["F", "4i", 0.1467, 0, 0.2954]], "relaxed_in": "r²SCAN+rVV10", "starting_structure": "a calculated one from the Alexandria database"}, "ground_state": {"method": "r²SCAN+rVV10", "program": "dft", "energy_above_hull_meV_per_atom": 157, "magnetic_order": "ferromagnetic", "kind_of_order_is_decided_in_this_method": false}, "notes_on_the_results": {"notes": ["Every transition is moved up by 1.09 eV, which makes the least direct gap 2.69 eV, as in HSE06. The band gap in HSE06 is 2.60 eV, and without a phonon or the flip of a spin nothing is absorbed between the two.", "The transition across r²SCAN+rVV10's least direct gap, at the zone-boundary point k = (0.5, 0.5, −0.5), is forbidden or nearly so: its Kane energy 2|p|²/m is under 0.01 eV. The first transition at that point whose mean Kane energy is 1 eV or more lies 2.74 eV higher.", "Some polarisation reaches 1 per μm at 2.76 eV, and at 2.91 eV all of them do, a spread of 0.15 eV. The first polarisation lies at 29° from c and the last at 42° from a, 87° apart.", "Up to 10 eV, the mean ε₂, smoothed by 0.1 eV, has peaks of 1.3 at 3.4 eV and 5.3 at 7.1 eV.", "The mean index rises by 0.1027 from 656 to 486 nm, for an Abbe number of 10.7, which doesn't count, since the crystal absorbs at or near those wavelengths.", "Sunlight (AM1.5G) offers 5.0 mA/cm² above the band gap of 2.60 eV, of which a film 500 nm thick on a mirror, with no reflection at its front, absorbs 3.4 by direct transitions. With only the radiative loss of a perfect absorber with that gap, a film's efficiency would be 7.2%.", "The remaining notes are on the crystal's structure and ground state.", "The crystal's relaxation moved far from the starting structure.", "The magnetic order is undecided, since the lowest states are too close to rank with confidence.", "The gap depends on the order: in r²SCAN+rVV10 and on the same k-points, another state, with opposed spins and no net moment, has a gap that is 0.08 eV wider."]}, "run_times": {"this_property": ["HSE06 single point with band energies, 2 runs (9 atoms, 36 k-points, bands at 5 k-points, spin-polarised): 76 s to 2.8 min each on 16 vCPUs.", "PBEsol+U single point, 2 runs (9 atoms, 12 k-points, spin-polarised): 8 to 13 s each on 4 vCPUs (Intel Xeon).", "PBEsol+U search for the lowest filling of the orbitals (9 atoms, 12 k-points, spin-polarised, light settings): 64 s on 4 vCPUs (Intel Xeon).", "r²SCAN+rVV10 single point with independent-particle optics, 2 runs (9 atoms, 192 k-points, spin-polarised): 35 s (1 k-point for the optics, 29 empty bands) and 2.3 min (54 empty bands, k·p interpolation between the k-points) on 16 vCPUs.", "Together these used 2.0 vCPU-hours."]}}